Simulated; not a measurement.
{"material": "amorphous Al₀.₇Ga₀.₃O₁.₅ on Ge", "family": "amorphous insulators on silicon, germanium and other cubic channels", "design": {"channel": "Ge", "host": "Al", "guest": "Ga", "share": 0.3, "nitrogen": 0}, "what": "one periodic stack of amorphous Al₀.₇Ga₀.₃O₁.₅ and Ge(001), with two interfaces", "formula": "Al42Ga18Ge88O106", "method": "A stack is periodic, with two abrupt interfaces on Ge(001), and has no native oxide, interlayer, hydrogen or fixed charge. The insulator has just enough extra anions to take the electrons of the faces' cut bonds. The insulator was melted and quenched between the faces by the learned potential PET-MAD, with every mass set to 25 u, under restraints that keep the channel whole, its back bonds free of anions, the anions apart and the film unpolarised. Then r²SCAN relaxed it for up to about eight steps at one k-point, with the channel's inner planes held, and lined up the two sides by the potentials at their atoms. The insulator's edges are medians over 6 cells of the glass alone, which PET-MAD quenched and r²SCAN relaxed. They are from PBE0 with 1/ε∞ of exact exchange, in one snapshot of PET-MAD's zero-point and 300 K vibrations. The channel's edges are HSE06's at r²SCAN's lattice, with the valence edge raised as spin–orbit coupling raises r²SCAN's. The code is our DFT code, but for the channel's lattice and spin–orbit shift and the glass's ε∞, which are VASP's.", "check_against_measurements": {"summary": "This method failed its check, against internal photoemission from one group on 12 channels and photoemission from seven groups on silicon. Between channels, a change in the insulator's conduction edge over the channel's valence edge was 0.68 eV off (root mean square), where 0.5 was allowed and predicting no change gives 0.70. A change of insulator was 0.69 eV off for electrons, against 0.64, and 0.87 for holes, against 0.92. Without silica, both were about twice as far off as predicting no change. Against internal photoemission, the conduction edges of insulators other than silica lay 0.5 eV too low on silicon, on average, and 0.5 eV too high on germanium. Barriers for holes were 0.7 eV too high on average, and Al₂O₃'s and HfO₂'s on silicon 0.9 to 2.3 eV too high. Nine of the alloy channels weren't compared, SiGe among them. The channel's gap, which the barrier for electrons subtracts, is unchecked, as are the density, the permittivity and the bonds.", "properties": {}}, "caveats": ["The potential feels no long-range field, and it sets where the ions near the interface end up, and so the interface's dipole. Melting eight pairs again in r²SCAN moved their mean barriers by up to 0.7 eV, and the standard errors leave that out.", "A stack has a gap if r²SCAN gives it over 0.3 eV at its one k-point. The others are averaged in, and the mean is unsound if they are the majority.", "By our own rule, a cell is partly crystallised if its cations' strongest Bragg peak is over half a perfect crystal's. Glassy ones have 0.15 to 0.4 of it, and some lie between.", "The hybrid's gaps of these glasses can miss those of real films by about 2 eV either way. Silica's is 9.9 eV against a measured 8.9 (Afanas'ev and Stesmans, 2000)."], "against_photoemission": "This very pair wasn't compared. In the check's Al₂O₃ on Ge, the insulator's conduction edge over the channel's valence edge is 0.58 eV above one group's measured value, and the barrier for holes is 0.48 eV above what follows from that group's gap of the insulator. This design may miss by another amount.", "this_stack": {"electron_barrier_ev": 1.36, "hole_barrier_ev": 4.233, "r2scan_gap_at_one_k_point_ev": 0.852}, "mean_of_all_stacks": {"electron_barrier_ev": 1.728, "hole_barrier_ev": 3.863, "percent_with_a_gap": 100.0}, "partly_crystallised": false, "strongest_bragg_peak_of_the_cations": 0.162, "mean_atom_of_the_channel_faces": {"bonds_to_insulator_anions": 2.125, "bonds_to_insulator_cations": 0.062, "bonds_along_the_face": 0.0, "share_with_under_four_bonds": 0.0}, "largest_force_left_ev_angstrom": 0.081, "quench_ps": 13.8, "structure_from_learned_potential": {"lattice_angstrom": [[11.361, 0.0, 0.0], [0.0, 11.361, 0.0], [0.0, 0.0, 32.2]], "sites_fractional": [["Ge", 0.0046, 0.0066, 0.4459], ["Ge", 0.2172, 0.2221, 0.4396], ["Ge", 0.0173, 0.5251, 0.4424], ["Ge", 0.2778, 0.7782, 0.4366], ["Ge", 0.5091, 0.002, 0.4436], ["Ge", 0.7469, 0.2229, 0.4387], ["Ge", 0.521, 0.5149, 0.4395], ["Ge", 0.7401, 0.7177, 0.4495], ["Ge", 0.1139, 0.3735, 0.3984], ["Ge", 0.3774, 0.1233, 0.3988], ["Ge", 0.1275, 0.8839, 0.3979], ["Ge", 0.3789, 0.6248, 0.3966], ["Ge", 0.6323, 0.3701, 0.3985], ["Ge", 0.8756, 0.1107, 0.3947], ["Ge", 0.6353, 0.8673, 0.4024], ["Ge", 0.879, 0.6316, 0.3982], ["Ge", 0.996, 0.2472, 0.3532], ["Ge", 0.2531, 0.0028, 0.3529], ["Ge", 0.002, 0.7556, 0.3542], ["Ge", 0.2483, 0.4963, 0.3549], ["Ge", 0.5002, 0.2524, 0.3545], ["Ge", 0.7473, 0.9903, 0.3532], ["Ge", 0.504, 0.7529, 0.3543], ["Ge", 0.7543, 0.502, 0.3546], ["Ge", 0.125, 0.125, 0.3087], ["Ge", 0.375, 0.375, 0.3087], ["Ge", 0.125, 0.625, 0.3087], ["Ge", 0.375, 0.875, 0.3087], ["Ge", 0.625, 0.125, 0.3087], ["Ge", 0.875, 0.375, 0.3087], ["Ge", 0.625, 0.625, 0.3087], ["Ge", 0.875, 0.875, 0.3087], ["Ge", 0.0, 0.0, 0.2646], ["Ge", 0.25, 0.25, 0.2646], ["Ge", 0.0, 0.5, 0.2646], ["Ge", 0.25, 0.75, 0.2646], ["Ge", 0.5, 0.0, 0.2646], ["Ge", 0.75, 0.25, 0.2646], ["Ge", 0.5, 0.5, 0.2646], ["Ge", 0.75, 0.75, 0.2646], ["Ge", 0.125, 0.375, 0.2205], ["Ge", 0.375, 0.125, 0.2205], ["Ge", 0.125, 0.875, 0.2205], ["Ge", 0.375, 0.625, 0.2205], ["Ge", 0.625, 0.375, 0.2205], ["Ge", 0.875, 0.125, 0.2205], ["Ge", 0.625, 0.875, 0.2205], ["Ge", 0.875, 0.625, 0.2205], ["Ge", 0.0, 0.25, 0.1764], ["Ge", 0.25, 0.0, 0.1764], ["Ge", 0.0, 0.75, 0.1764], ["Ge", 0.25, 0.5, 0.1764], ["Ge", 0.5, 0.25, 0.1764], ["Ge", 0.75, 0.0, 0.1764], ["Ge", 0.5, 0.75, 0.1764], ["Ge", 0.75, 0.5, 0.1764], ["Ge", 0.125, 0.125, 0.1323], ["Ge", 0.375, 0.375, 0.1323], ["Ge", 0.125, 0.625, 0.1323], ["Ge", 0.375, 0.875, 0.1323], ["Ge", 0.625, 0.125, 0.1323], ["Ge", 0.875, 0.375, 0.1323], ["Ge", 0.625, 0.625, 0.1323], ["Ge", 0.875, 0.875, 0.1323], ["Ge", 0.0012, 0.0019, 0.0882], ["Ge", 0.2556, 0.2443, 0.0846], ["Ge", 0.0121, 0.4932, 0.0876], ["Ge", 0.2475, 0.7542, 0.0871], ["Ge", 0.5069, 0.9988, 0.0843], ["Ge", 0.7461, 0.2505, 0.0899], ["Ge", 0.4932, 0.5106, 0.0901], ["Ge", 0.7545, 0.7485, 0.0865], ["Ge", 0.134, 0.3718, 0.0388], ["Ge", 0.3892, 0.1278, 0.0377], ["Ge", 0.1372, 0.8926, 0.0432], ["Ge", 0.3705, 0.6273, 0.0431], ["Ge", 0.6264, 0.3901, 0.0515], ["Ge", 0.8666, 0.1216, 0.0465], ["Ge", 0.6343, 0.8702, 0.0382], ["Ge", 0.9023, 0.6355, 0.0467], ["Ge", 0.9728, 0.2596, 0.0038], ["Ge", 0.2817, 0.9878, 0.9904], ["Ge", 0.0144, 0.7697, 0.998], ["Ge", 0.2883, 0.4766, 0.9952], ["Ge", 0.5096, 0.2831, 0.0015], ["Ge", 0.7899, 0.9739, 0.9935], ["Ge", 0.4804, 0.7641, 0.9984], ["Ge", 0.7824, 0.489, 0.0122], ["Ga", 0.8351, 0.0362, 0.5733], ["O", 0.5761, 0.62, 0.8697], ["O", 0.0489, 0.2085, 0.7736], ["O", 0.4664, 0.7402, 0.8141], ["Al", 0.353, 0.3071, 0.8507], ["O", 0.1364, 0.6112, 0.4602], ["O", 0.1018, 0.5745, 0.887], ["O", 0.8243, 0.2416, 0.7632], ["Al", 0.1595, 0.6762, 0.5102], ["O", 0.5032, 0.0167, 0.8082], ["O", 0.9117, 0.6576, 0.6137], ["O", 0.8775, 0.8029, 0.7586], ["Ga", 0.4031, 0.1364, 0.751], ["Al", 0.7572, 0.8997, 0.8964], ["Ga", 0.633, 0.9969, 0.768], ["Ga", 0.1103, 0.8517, 0.659], ["Al", 0.5961, 0.1198, 0.5181], ["O", 0.8542, 0.2527, 0.4755], ["O", 0.9849, 0.6579, 0.8178], ["O", 0.2017, 0.1712, 0.6917], ["O", 0.0227, 0.007, 0.8003], ["Al", 0.9183, 0.1055, 0.7725], ["O", 0.5022, 0.529, 0.796], ["O", 0.6508, 0.4053, 0.8907], ["O", 0.6217, 0.3899, 0.7377], ["O", 0.8501, 0.5543, 0.8818], ["O", 0.3159, 0.6754, 0.8713], ["O", 0.9867, 0.0839, 0.5567], ["O", 0.2584, 0.0394, 0.9403], ["Al", 0.6889, 0.2485, 0.7335], ["O", 0.3889, 0.1648, 0.8735], ["O", 0.1714, 0.0538, 0.8558], ["Ga", 0.8827, 0.1558, 0.6789], ["Ga", 0.1488, 0.5545, 0.714], ["O", 0.0534, 0.6556, 0.745], ["O", 0.9455, 0.8496, 0.6667], ["Ga", 0.4845, 0.3844, 0.7711], ["O", 0.4983, 0.0027, 0.5011], ["O", 0.2196, 0.2838, 0.8226], ["O", 0.3823, 0.2935, 0.7413], ["O", 0.6393, 0.6571, 0.7266], ["O", 0.934, 0.4888, 0.485], ["O", 0.3556, 0.8716, 0.7393], ["O", 0.2479, 0.5328, 0.9475], ["Al", 0.6157, 0.3723, 0.5582], ["Al", 0.0785, 0.1725, 0.5249], ["O", 0.7366, 0.5214, 0.9582], ["Ga", 0.0821, 0.7183, 0.9171], ["O", 0.2962, 0.6039, 0.7128], ["O", 0.3425, 0.552, 0.6215], ["Ga", 0.7056, 0.5238, 0.8514], ["O", 0.2703, 0.5946, 0.5387], ["O", 0.5194, 0.5287, 0.6695], ["Al", 0.0254, 0.9685, 0.8558], ["O", 0.9467, 0.9389, 0.4888], ["Al", 0.9133, 0.4421, 0.6953], ["Ga", 0.3838, 0.6396, 0.6687], ["Al", 0.5911, 0.7321, 0.9075], ["O", 0.9993, 0.4154, 0.8204], ["O", 0.6017, 0.8742, 0.8815], ["O", 0.3945, 0.8848, 0.4501], ["Al", 0.5171, 0.1447, 0.8399], ["Al", 0.8102, 0.873, 0.8039], ["O", 0.9038, 0.0848, 0.6289], ["O", 0.5975, 0.9161, 0.7184], ["O", 0.7421, 0.7547, 0.921], ["O", 0.2554, 0.7864, 0.4912], ["O", 0.9651, 0.2915, 0.6956], ["O", 0.1433, 0.7738, 0.9651], ["O", 0.2046, 0.5469, 0.8073], ["Al", 0.0149, 0.3547, 0.5924], ["O", 0.3439, 0.8907, 0.5585], ["Ga", 0.3891, 0.3415, 0.516], ["O", 0.7941, 0.7553, 0.4972], ["O", 0.7889, 0.0188, 0.7857], ["O", 0.7659, 0.4651, 0.6767], ["Al", 0.8931, 0.1359, 0.9221], ["Al", 0.4006, 0.8602, 0.51], ["O", 0.0324, 0.5199, 0.6749], ["Al", 0.2243, 0.9145, 0.7581], ["O", 0.7843, 0.013, 0.9364], ["O", 0.3558, 0.4553, 0.867], ["Ga", 0.6031, 0.6835, 0.7844], ["O", 0.7355, 0.2281, 0.6806], ["O", 0.6144, 0.3497, 0.6135], ["O", 0.9192, 0.0466, 0.7198], ["O", 0.8618, 0.8783, 0.8555], ["O", 0.638, 0.6012, 0.4586], ["O", 0.1411, 0.4084, 0.743], ["O", 0.4648, 0.785, 0.6699], ["O", 0.1001, 0.1298, 0.4699], ["O", 0.11, 0.2422, 0.6128], ["Ga", 0.4405, 0.599, 0.5306], ["O", 0.4195, 0.0713, 0.6967], ["Al", 0.8976, 0.6425, 0.771], ["Al", 0.877, 0.3679, 0.5105], ["Al", 0.9555, 0.8918, 0.7198], ["O", 0.6195, 0.27, 0.9638], ["O", 0.2734, 0.2821, 0.4846], ["Al", 0.8226, 0.6262, 0.9296], ["O", 0.9095, 0.8792, 0.9838], ["O", 0.5035, 0.4832, 0.5658], ["O", 0.8573, 0.3643, 0.9877], ["O", 0.7508, 0.6244, 0.803], ["O", 0.4798, 0.2857, 0.8186], ["O", 0.7159, 0.8015, 0.6437], ["Al", 0.3379, 0.1762, 0.6678], ["Ga", 0.4656, 0.4331, 0.6255], ["O", 0.8843, 0.4895, 0.7485], ["O", 0.4901, 0.7367, 0.5147], ["O", 0.2097, 0.1355, 0.5532], ["O", 0.6357, 0.1348, 0.4638], ["Al", 0.2654, 0.2398, 0.5953], ["O", 0.7484, 0.3916, 0.5367], ["Al", 0.2957, 0.0438, 0.8884], ["O", 0.3645, 0.9145, 0.8648], ["O", 0.2931, 0.3644, 0.5631], ["Al", 0.4345, 0.5983, 0.841], ["O", 0.1999, 0.8084, 0.8006], ["O", 0.9948, 0.1707, 0.9607], ["Ga", 0.723, 0.2777, 0.864], ["O", 0.6548, 0.8449, 0.7989], ["O", 0.3335, 0.11, 0.6174], ["Al", 0.0446, 0.6079, 0.6284], ["O", 0.3953, 0.8843, 0.981], ["O", 0.6585, 0.1383, 0.8568], ["Ga", 0.1103, 0.2615, 0.7215], ["Al", 0.6382, 0.5134, 0.7038], ["Al", 0.0478, 0.0967, 0.6079], ["O", 0.1361, 0.9725, 0.6203], ["Al", 0.7197, 0.3645, 0.9392], ["Al", 0.8544, 0.7926, 0.6237], ["Al", 0.8761, 0.3749, 0.7871], ["O", 0.8826, 0.3464, 0.6181], ["O", 0.7032, 0.0979, 0.5546], ["O", 0.8627, 0.8757, 0.5743], ["O", 0.0075, 0.3114, 0.5384], ["O", 0.0983, 0.4897, 0.5956], ["O", 0.948, 0.0818, 0.8778], ["O", 0.446, 0.476, 0.4876], ["Al", 0.2558, 0.5462, 0.8946], ["O", 0.11, 0.8347, 0.8769], ["O", 0.9557, 0.6693, 0.9498], ["Al", 0.7461, 0.3451, 0.6406], ["O", 0.5842, 0.149, 0.7522], ["O", 0.1566, 0.709, 0.6424], ["O", 0.7603, 0.3861, 0.8225], ["Al", 0.127, 0.672, 0.7928], ["O", 0.5248, 0.2588, 0.5321], ["Al", 0.4467, 0.9162, 0.7019], ["Al", 0.1528, 0.1315, 0.8079], ["Al", 0.2543, 0.8111, 0.8532], ["Ga", 0.2662, 0.9986, 0.5834], ["Ga", 0.6276, 0.7793, 0.6867], ["Al", 0.983, 0.542, 0.8538], ["Al", 0.9158, 0.8164, 0.5234], ["Al", 0.5066, 0.879, 0.8362], ["O", 0.3591, 0.3114, 0.6393], ["O", 0.514, 0.6981, 0.9512], ["O", 0.3977, 0.3738, 0.9792], ["O", 0.8181, 0.268, 0.9113], ["O", 0.0372, 0.7314, 0.5327], ["O", 0.1142, 0.8946, 0.718], ["Al", 0.2474, 0.506, 0.582], ["O", 0.2624, 0.0663, 0.7744], ["Al", 0.1477, 0.4067, 0.7981]]}, "structure_after_r2scan": {"lattice_angstrom": [[11.361, 0.0, 0.0], [0.0, 11.361, 0.0], [0.0, 0.0, 32.2]], "sites_fractional": [["Ge", 0.0016, 0.0063, 0.4441], ["Ge", 0.2143, 0.2216, 0.4385], ["Ge", 0.0115, 0.5219, 0.4411], ["Ge", 0.2738, 0.7783, 0.435], ["Ge", 0.5039, 0.0011, 0.4419], ["Ge", 0.7427, 0.2223, 0.4375], ["Ge", 0.5186, 0.517, 0.4381], ["Ge", 0.7367, 0.7183, 0.4471], ["Ge", 0.1121, 0.3721, 0.3982], ["Ge", 0.3734, 0.1229, 0.3984], ["Ge", 0.1237, 0.8823, 0.3971], ["Ge", 0.3763, 0.6256, 0.3961], ["Ge", 0.6286, 0.3703, 0.3985], ["Ge", 0.8724, 0.1114, 0.3942], ["Ge", 0.6321, 0.8685, 0.4023], ["Ge", 0.8759, 0.6292, 0.3972], ["Ge", 0.995, 0.2464, 0.3524], ["Ge", 0.2508, 0.0012, 0.3522], ["Ge", 0.9994, 0.7533, 0.3531], ["Ge", 0.2473, 0.4955, 0.3543], ["Ge", 0.4985, 0.2515, 0.3539], ["Ge", 0.7457, 0.9894, 0.3523], ["Ge", 0.5032, 0.7531, 0.3537], ["Ge", 0.7517, 0.5001, 0.3536], ["Ge", 0.125, 0.125, 0.3087], ["Ge", 0.375, 0.375, 0.3087], ["Ge", 0.125, 0.625, 0.3087], ["Ge", 0.375, 0.875, 0.3087], ["Ge", 0.625, 0.125, 0.3087], ["Ge", 0.875, 0.375, 0.3087], ["Ge", 0.625, 0.625, 0.3087], ["Ge", 0.875, 0.875, 0.3087], ["Ge", 0.0, 0.0, 0.2646], ["Ge", 0.25, 0.25, 0.2646], ["Ge", 0.0, 0.5, 0.2646], ["Ge", 0.25, 0.75, 0.2646], ["Ge", 0.5, 0.0, 0.2646], ["Ge", 0.75, 0.25, 0.2646], ["Ge", 0.5, 0.5, 0.2646], ["Ge", 0.75, 0.75, 0.2646], ["Ge", 0.125, 0.375, 0.2205], ["Ge", 0.375, 0.125, 0.2205], ["Ge", 0.125, 0.875, 0.2205], ["Ge", 0.375, 0.625, 0.2205], ["Ge", 0.625, 0.375, 0.2205], ["Ge", 0.875, 0.125, 0.2205], ["Ge", 0.625, 0.875, 0.2205], ["Ge", 0.875, 0.625, 0.2205], ["Ge", 0.0, 0.25, 0.1764], ["Ge", 0.25, 0.0, 0.1764], ["Ge", 0.0, 0.75, 0.1764], ["Ge", 0.25, 0.5, 0.1764], ["Ge", 0.5, 0.25, 0.1764], ["Ge", 0.75, 0.0, 0.1764], ["Ge", 0.5, 0.75, 0.1764], ["Ge", 0.75, 0.5, 0.1764], ["Ge", 0.125, 0.125, 0.1323], ["Ge", 0.375, 0.375, 0.1323], ["Ge", 0.125, 0.625, 0.1323], ["Ge", 0.375, 0.875, 0.1323], ["Ge", 0.625, 0.125, 0.1323], ["Ge", 0.875, 0.375, 0.1323], ["Ge", 0.625, 0.625, 0.1323], ["Ge", 0.875, 0.875, 0.1323], ["Ge", 0.0005, 0.0013, 0.0883], ["Ge", 0.2527, 0.246, 0.085], ["Ge", 0.0089, 0.4944, 0.0875], ["Ge", 0.2461, 0.7546, 0.0874], ["Ge", 0.5046, 0.9989, 0.0845], ["Ge", 0.7459, 0.2494, 0.0902], ["Ge", 0.4924, 0.5107, 0.0903], ["Ge", 0.7533, 0.7483, 0.0867], ["Ge", 0.127, 0.3696, 0.0384], ["Ge", 0.3844, 0.128, 0.0382], ["Ge", 0.133, 0.89, 0.0428], ["Ge", 0.3657, 0.6253, 0.0428], ["Ge", 0.6232, 0.3871, 0.0518], ["Ge", 0.8631, 0.1184, 0.0462], ["Ge", 0.6286, 0.8665, 0.0382], ["Ge", 0.8965, 0.6332, 0.0453], ["Ge", 0.9659, 0.2557, 0.0034], ["Ge", 0.2766, 0.9883, 0.9914], ["Ge", 0.0088, 0.7692, 0.9985], ["Ge", 0.2787, 0.4755, 0.9956], ["Ge", 0.5024, 0.2835, 0.0031], ["Ge", 0.7829, 0.9695, 0.9943], ["Ge", 0.4726, 0.7624, 0.9986], ["Ge", 0.7769, 0.4843, 0.0121], ["Ga", 0.8282, 0.0357, 0.5706], ["O", 0.5575, 0.6143, 0.8687], ["O", 0.032, 0.2017, 0.7722], ["O", 0.4493, 0.7335, 0.8124], ["Al", 0.3339, 0.3006, 0.8487], ["O", 0.1287, 0.6106, 0.459], ["O", 0.0851, 0.5676, 0.8865], ["O", 0.8062, 0.2364, 0.7621], ["Al", 0.1526, 0.6767, 0.5083], ["O", 0.4848, 0.0121, 0.8057], ["O", 0.8976, 0.6542, 0.612], ["O", 0.8605, 0.7976, 0.7572], ["Ga", 0.3854, 0.1261, 0.75], ["Al", 0.7407, 0.8954, 0.8958], ["Ga", 0.6164, 0.9903, 0.765], ["Ga", 0.0946, 0.8495, 0.6571], ["Al", 0.5895, 0.1197, 0.516], ["O", 0.8475, 0.2492, 0.4757], ["O", 0.9674, 0.6506, 0.8165], ["O", 0.1845, 0.1666, 0.6896], ["O", 0.0042, 0.003, 0.8], ["Al", 0.9004, 0.1003, 0.7709], ["O", 0.4827, 0.5212, 0.7941], ["O", 0.6352, 0.4021, 0.8904], ["O", 0.6033, 0.3831, 0.7354], ["O", 0.8325, 0.5508, 0.8805], ["O", 0.2986, 0.6683, 0.8699], ["O", 0.9793, 0.0844, 0.5551], ["O", 0.2501, 0.0343, 0.9403], ["Al", 0.6725, 0.2425, 0.7313], ["O", 0.3708, 0.1589, 0.8715], ["O", 0.1534, 0.0487, 0.8554], ["Ga", 0.8689, 0.1504, 0.6771], ["Ga", 0.1322, 0.549, 0.7126], ["O", 0.0369, 0.6498, 0.7437], ["O", 0.9296, 0.8464, 0.6646], ["Ga", 0.4647, 0.3773, 0.7682], ["O", 0.4926, 0.0019, 0.4995], ["O", 0.2005, 0.2772, 0.8211], ["O", 0.3657, 0.2825, 0.7379], ["O", 0.6217, 0.6511, 0.7247], ["O", 0.9253, 0.4876, 0.4836], ["O", 0.3394, 0.8632, 0.738], ["O", 0.2352, 0.5231, 0.9468], ["Al", 0.6074, 0.3715, 0.5566], ["Al", 0.0717, 0.1723, 0.5229], ["O", 0.7264, 0.5154, 0.9581], ["Ga", 0.0657, 0.7126, 0.9164], ["O", 0.2816, 0.5915, 0.7112], ["O", 0.3292, 0.5487, 0.6192], ["Ga", 0.6881, 0.5197, 0.8504], ["O", 0.2615, 0.5926, 0.5369], ["O", 0.5046, 0.5244, 0.6676], ["Al", 0.0075, 0.9622, 0.8552], ["O", 0.9458, 0.9399, 0.4879], ["Al", 0.8973, 0.4367, 0.6939], ["Ga", 0.3663, 0.6331, 0.6669], ["Al", 0.5737, 0.7279, 0.9062], ["O", 0.9792, 0.4087, 0.8196], ["O", 0.585, 0.8692, 0.8796], ["O", 0.3903, 0.8832, 0.449], ["Al", 0.4986, 0.1393, 0.838], ["Al", 0.7912, 0.8671, 0.8024], ["O", 0.8952, 0.0828, 0.6271], ["O", 0.5798, 0.9088, 0.7157], ["O", 0.7248, 0.7502, 0.92], ["O", 0.2492, 0.7863, 0.4897], ["O", 0.9485, 0.2865, 0.695], ["O", 0.1329, 0.7655, 0.9635], ["O", 0.1847, 0.5391, 0.8062], ["Al", 0.0039, 0.3523, 0.5912], ["O", 0.3384, 0.8908, 0.5571], ["Ga", 0.3821, 0.3424, 0.5144], ["O", 0.7906, 0.7574, 0.4949], ["O", 0.7715, 0.0127, 0.7839], ["O", 0.7502, 0.459, 0.6754], ["Al", 0.876, 0.1311, 0.9222], ["Al", 0.3945, 0.8595, 0.5084], ["O", 0.015, 0.5163, 0.6736], ["Al", 0.2079, 0.9062, 0.7566], ["O", 0.7687, 0.007, 0.9369], ["O", 0.3387, 0.4482, 0.8656], ["Ga", 0.5847, 0.6772, 0.7822], ["O", 0.7214, 0.2227, 0.6786], ["O", 0.6024, 0.345, 0.6116], ["O", 0.9021, 0.041, 0.7184], ["O", 0.8423, 0.872, 0.854], ["O", 0.6357, 0.6014, 0.4578], ["O", 0.1222, 0.4028, 0.7419], ["O", 0.4461, 0.7787, 0.6676], ["O", 0.0957, 0.1302, 0.4681], ["O", 0.1003, 0.2415, 0.6115], ["Ga", 0.4318, 0.5981, 0.5289], ["O", 0.3996, 0.0632, 0.6958], ["Al", 0.8805, 0.6375, 0.7696], ["Al", 0.8693, 0.3671, 0.5094], ["Al", 0.9386, 0.8862, 0.7179], ["O", 0.6073, 0.2659, 0.9638], ["O", 0.2641, 0.2807, 0.4849], ["Al", 0.807, 0.6223, 0.9287], ["O", 0.9034, 0.8782, 0.983], ["O", 0.4955, 0.4826, 0.5645], ["O", 0.8496, 0.3596, 0.988], ["O", 0.7322, 0.6203, 0.8015], ["O", 0.4588, 0.2783, 0.8157], ["O", 0.7006, 0.7947, 0.6415], ["Al", 0.3238, 0.1751, 0.6675], ["Ga", 0.4531, 0.43, 0.6229], ["O", 0.8664, 0.485, 0.7474], ["O", 0.4831, 0.7353, 0.5133], ["O", 0.2008, 0.1336, 0.5523], ["O", 0.6296, 0.1348, 0.4622], ["Al", 0.2559, 0.2379, 0.594], ["O", 0.7424, 0.3909, 0.5368], ["Al", 0.2791, 0.0375, 0.8876], ["O", 0.3472, 0.9083, 0.863], ["O", 0.2861, 0.3629, 0.5621], ["Al", 0.4167, 0.5916, 0.8394], ["O", 0.1825, 0.801, 0.7994], ["O", 0.9813, 0.1693, 0.959], ["Ga", 0.7048, 0.2738, 0.8636], ["O", 0.6354, 0.8402, 0.7966], ["O", 0.3219, 0.1084, 0.6169], ["Al", 0.0298, 0.6044, 0.6271], ["O", 0.3903, 0.8853, 0.9823], ["O", 0.639, 0.1348, 0.8558], ["Ga", 0.0941, 0.2555, 0.7202], ["Al", 0.6219, 0.5073, 0.7019], ["Al", 0.0395, 0.0955, 0.6063], ["O", 0.1258, 0.9695, 0.6188], ["Al", 0.7047, 0.3611, 0.9388], ["Al", 0.8391, 0.7893, 0.6209], ["Al", 0.8561, 0.3703, 0.7859], ["O", 0.8722, 0.3437, 0.6174], ["O", 0.6957, 0.0982, 0.5531], ["O", 0.8541, 0.8747, 0.5725], ["O", 0.9999, 0.3107, 0.5372], ["O", 0.0866, 0.4878, 0.5944], ["O", 0.9289, 0.0719, 0.8784], ["O", 0.4396, 0.4763, 0.486], ["Al", 0.2396, 0.5389, 0.8941], ["O", 0.0927, 0.8288, 0.8756], ["O", 0.939, 0.6675, 0.9483], ["Al", 0.7338, 0.3399, 0.6385], ["O", 0.5689, 0.1418, 0.7494], ["O", 0.1414, 0.7048, 0.6424], ["O", 0.7402, 0.3813, 0.8213], ["Al", 0.1092, 0.6648, 0.7915], ["O", 0.5179, 0.259, 0.5299], ["Al", 0.4283, 0.9087, 0.6999], ["Al", 0.1338, 0.1231, 0.8067], ["Al", 0.2368, 0.8044, 0.852], ["Ga", 0.2585, 0.9972, 0.5821], ["Ga", 0.6093, 0.7722, 0.6837], ["Al", 0.9664, 0.5362, 0.853], ["Al", 0.9111, 0.8167, 0.5217], ["Al", 0.4904, 0.8734, 0.8339], ["O", 0.3479, 0.309, 0.6384], ["O", 0.499, 0.696, 0.9506], ["O", 0.3902, 0.3738, 0.9813], ["O", 0.8013, 0.2632, 0.9105], ["O", 0.0323, 0.7321, 0.5323], ["O", 0.0971, 0.8889, 0.7168], ["Al", 0.2349, 0.5039, 0.5797], ["O", 0.2441, 0.0576, 0.7734], ["Al", 0.1269, 0.3993, 0.7969]]}, "definitions": "The barrier for holes is the channel's valence edge less the insulator's, and that for electrons is the insulator's conduction edge less the channel's. By our own rule, the glass's valence edge passes over one filled level for every 20 anions, which in oxides usually puts it 0.2 to 0.7 eV under the highest, and with nitrogen can put it further. Its conduction edge passes over up to as many empty levels that are spread over fewer than ten atoms.", "run_times": ["r²SCAN and HSE06 on the channel's crystal in our DFT code (8 atoms): 44 s on 16 vCPUs (Intel Xeon).", "melt, quench and vibrations of the glass with PET-MAD, 6 runs (125 atoms): 1,809 to 3,033 s each on 4 vCPUs (AMD EPYC, Intel Xeon).", "r²SCAN relaxation of the glass in our DFT code, 6 runs (125 atoms): 130 to 569 s each on 16 vCPUs (AMD EPYC).", "levels of the glass in our DFT code, once with HSE06 and twice with dielectric-dependent PBE0, 6 runs (125 atoms): 205 to 572 s each on 16 vCPUs (AMD EPYC, Intel Xeon).", "melt and quench of the insulator on the channel with PET-MAD, 10 runs (254 atoms): 967 to 1,960 s each on 16 vCPUs (AMD EPYC, Intel Xeon).", "r²SCAN relaxation of the stack in our DFT code, 10 runs (254 atoms): 199 to 619 s each on 16 vCPUs (AMD EPYC, Intel Xeon)."]}